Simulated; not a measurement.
{"material": "Cmcm InPO₄(001) on R-3c InF₃(10-14)", "family": "junctions of semiconductors and insulators", "design": {"substrate": "InF3", "film": "InPO4", "fit": 1}, "method": "One abrupt interface between two stoichiometric slabs in vacuum, at 0 K, with the film strained to the substrate. Indices are on the axes of each space group's standard setting. Each crystal was relaxed beforehand in r²SCAN+rVV10 in VASP. The learned potential PET-MAD ranked its faces and endings, and with D3 chose the arrangement, and but for magnetic metals and some other magnets set the film's thinning and inner displacements and each slab's far face, which DFT holds as they are. r²SCAN+rVV10 in our DFT code (PAW, 480 eV, dipole correction) relaxed up to 6 Å on each side of the interface, and the same atoms of each slab alone, for up to three pairs of endings. The values are those of the pair with the highest work of separation less the cost of its two cuts, which is the potential's less what the bare slabs gain in DFT. Band edges are those of the unstrained bulk crystals in HSE06, plus any spin–orbit shift from r²SCAN in VASP, lined up by the atoms' potentials in each slab's middle, and followed to the interface along any field there.", "check_against_measurements": {"summary": "The valence offsets were compared with published measurements on 103 pairs, whatever face was measured, and the conduction offsets on 40, many of them derived from measured gaps. They were 0.91 and 0.93 eV off (root mean square). Half of the valence offsets were within 0.38 eV, but 19 missed by over 1 eV, and the worst by 3.9 eV. Sorted afterwards, those with a face that is said to be made neutral by a partly filled plane, or with a warning of a field, did no better than predicting no change, and those with a gap of over 6 eV were about 1.2 eV off. The work and the dipole are unchecked. About a fifth of the library was added after this comparison: most of its magnets, ordered alloys and semimetals, every crystal of over 24 atoms, and those with Pr, Nd or a noble gas.", "properties": {"valence offset": {"bar": "missed, with a mean error in a change of 0.92 eV, against a bar of 0.35 and 1.76 for predicting no change", "least_change_taken_as_resolved": "0.95 eV"}, "conduction offset": {"bar": "missed, with a mean error in a change of 0.70 eV, against a bar of 0.35 and 1.42 for predicting no change", "least_change_taken_as_resolved": "0.95 eV"}}}, "known_limit": "Our DFT code often warns that a k-mesh, which is shifted off Γ, lacks the crystal's symmetry. For 107 bulk crystals with that warning, the HSE06 gaps were within 0.1 eV of VASP's. Its effect on the slabs is untested.", "warnings": ["Nothing tests how far the two crystals would react in time, or whether this interface could be grown. Other faces, endings or oxygen contents can give very different values."], "caution": "Some of these results are doubtful; see the notes after them.", "substrate": {"formula": "InF3", "space_group": "R-3c", "lattice_lengths_A": [5.083, 5.083, 14.821], "face": "(10-14)", "cells_in_the_ending": 1, "outer_planes_before_relaxing": "F₂, In₂F₂ at 1.0 Å, F₂ at 1.9 Å, F₂ at 2.8 Å", "on_the_relaxed_bare_face": "each element's outermost atom lies at a depth of 0.0 Å for F and 1.3 Å for In", "hse06_gap_eV": 6.44, "r2scan_rvv10_gap_without_spin_orbit_coupling_eV": 5.04, "spin_orbit_coupling_included": true, "bare_ionisation_energy_eV": 11.39, "bare_electron_affinity_eV": 4.96}, "film": {"formula": "InPO4", "space_group": "Cmcm", "lattice_lengths_A": [5.329, 7.944, 6.783], "face": "(001)", "cells_in_the_ending": 2, "outer_planes_before_relaxing": "In, O₂ at 0.4 Å, P₂O₄ at 1.7 Å, O₂ at 3.0 Å", "on_the_relaxed_bare_face": "each element's outermost atom lies at a depth of 0.0 Å for O, 0.2 Å for In and 1.4 Å for P", "note": "The lattice lengths are the unstrained crystal's, and the bare levels the strained film's.", "hse06_gap_eV": 4.53, "r2scan_rvv10_gap_without_spin_orbit_coupling_eV": 3.34, "spin_orbit_coupling_included": true, "bare_ionisation_energy_eV": 6.9, "bare_electron_affinity_eV": 2.37}, "fit": "4 cells of InPO₄(001) on 2 of InF₃(10-14), with [110] along [3-2-1-1], in 78.0 Å² and 256 atoms; the film is strained by −3.4% and −4.6% in the plane and +4.2% along its normal", "values": {"valence_offset_eV": 3.66, "conduction_offset_eV": 1.75, "work_of_separation_J_per_m2": 1.79, "shortest_distance_across_A": 2.03, "interface_dipole_eV": -0.84, "alignment": "staggered (type II), with the lower conduction edge in InF₃ and the higher valence edge in InPO₄"}, "standard_errors": {}, "definitions": {"valence_offset_eV": "The film's valence edge less the substrate's.", "conduction_offset_eV": "The film's conduction edge less the substrate's.", "work_of_separation_J_per_m2": "The energy to part the interface into two relaxed slabs, with the film still strained.", "shortest_distance_across_A": "The shortest distance between an atom of the substrate and one of the film.", "interface_dipole_eV": "How far joining raises the film's levels against the substrate's, from where a common vacuum level puts them."}, "search": ["the learned potential PET-MAD, with D3's dispersion, relaxed 32 placings, and has a work of separation of 1.83 J/m² for this one", "InF₃ ends, before relaxing and in one cell of its face, in F₂, In₂F₂ at 1.0 Å, F₂ at 1.9 Å, F₂ at 2.8 Å", "InPO₄(001) is made neutral by a partly filled outer plane, and ends, before relaxing and in 2 cells of its face, in In, O₂ at 0.4 Å, P₂O₄ at 1.7 Å, O₂ at 3.0 Å"], "other_endings": [], "bonding": "shortest distance across 2.03 Å (O–In, the film's atom first); contacts within 1.17 times their covalent radii and 0.7 Å of both atoms' shortest: O–In 5.1 per nm² at 2.03–2.16 Å, In–F 6.4 per nm² at 2.10–2.27 Å", "structure": {"cell_A": [[5.083, 7.672, 0.0], [-5.083, 7.672, 0.0], [0.0, 0.0, 56.0]], "symbols": "F F In In F F F F F F In In F F F F F F In In F F F F F F In In F F F F F F In In F F F F F F In In F F F F F F In In F F F F F F In In F F F F F F In In F F F F F F In In F F F F F F In In F F F F F F In In F F F F F F In In F F F F F F In In F F F F In O O P O O P O O O O In In O O P O O P O O O O In In O O P O O P O O O O In In O O P O O P O O O O In In O O P O O P O O O O In In O O P O O P O O O O In In O O P O O P O O O O In In O O P O O P O O O O In In O O P O O P O O O O In In O O P O O P O O O O In In O O P O O P O O O O In In O O P O O P O O O O In", "substrate_atoms": 112, "positions_from_the_learned_potential_A": [[1.12, 3.41, 7.44], [3.95, 7.29, 7.48], [-0.06, 6.64, 8.96], [0.07, 2.79, 8.95], [-4.26, 8.53, 9.07], [-0.81, 12.37, 9.05], [-1.64, 9.76, 9.86], [1.65, 5.92, 9.86], [4.16, 6.97, 10.81], [0.93, 3.14, 10.8], [-2.52, 10.0, 11.77], [2.51, 6.17, 11.77], [-1.75, 11.93, 11.79], [-3.33, 8.1, 11.79], [0.84, 5.42, 12.71], [-0.84, 9.26, 12.71], [1.67, 2.64, 13.63], [3.41, 6.48, 13.63], [0.0, 5.71, 14.59], [0.0, 1.87, 14.59], [0.81, 7.63, 14.59], [-0.81, 11.46, 14.59], [-1.67, 8.78, 15.56], [1.67, 4.94, 15.56], [-0.87, 13.68, 16.46], [0.87, 2.17, 16.46], [-2.54, 9.08, 17.43], [2.54, 5.24, 17.43], [-1.74, 10.99, 17.43], [1.74, 7.16, 17.43], [0.87, 4.47, 18.4], [-0.87, 8.31, 18.4], [-3.41, 9.38, 19.3], [3.41, 5.54, 19.3], [0.0, 4.77, 20.26], [0.0, 0.94, 20.26], [0.81, 6.69, 20.26], [-0.81, 10.53, 20.26], [-1.67, 7.84, 21.23], [1.67, 4.0, 21.23], [-0.87, 12.7, 22.15], [-4.13, 8.89, 22.14], [-2.43, 8.11, 23.08], [2.48, 4.32, 23.06], [-1.78, 10.09, 23.25], [1.78, 6.27, 23.13], [0.77, 3.7, 24.1], [4.33, 7.72, 24.13], [-3.09, 8.19, 25.03], [-1.85, 12.41, 24.94], [-0.07, 4.09, 25.98], [0.19, 0.56, 25.91], [0.96, 5.83, 26.12], [-0.82, 9.56, 26.03], [3.58, 7.71, 26.91], [1.04, 2.46, 26.52], [1.12, 11.08, 7.44], [-1.13, 7.29, 7.48], [-0.06, 14.31, 8.96], [0.07, 10.46, 8.95], [0.83, 8.53, 9.07], [-0.81, 4.7, 9.05], [3.44, 9.76, 9.86], [-3.43, 5.92, 9.86], [-0.92, 6.97, 10.81], [0.93, 10.81, 10.8], [2.57, 10.0, 11.77], [-2.57, 6.17, 11.77], [-1.75, 4.26, 11.79], [1.75, 8.1, 11.79], [0.84, 13.09, 12.71], [-0.84, 1.59, 12.71], [1.67, 10.31, 13.63], [-1.67, 6.48, 13.63], [0.0, 13.38, 14.59], [0.0, 9.54, 14.59], [-4.28, 7.63, 14.59], [-0.81, 3.79, 14.59], [3.41, 8.78, 15.56], [1.67, 12.61, 15.56], [-0.87, 6.01, 16.46], [0.87, 9.84, 16.46], [2.54, 9.08, 17.43], [-2.54, 5.24, 17.43], [-1.74, 3.32, 17.43], [-3.35, 7.16, 17.43], [0.87, 12.14, 18.4], [4.21, 8.31, 18.4], [1.67, 9.38, 19.3], [-1.67, 5.54, 19.3], [0.0, 12.44, 20.26], [0.0, 8.61, 20.26], [-4.28, 6.69, 20.26], [-0.81, 2.85, 20.26], [3.41, 7.84, 21.23], [1.67, 11.68, 21.23], [-0.91, 5.06, 22.13], [0.85, 8.91, 22.15], [2.55, 8.18, 23.11], [-2.62, 4.34, 23.11], [3.27, 10.12, 23.1], [-3.36, 6.26, 23.09], [0.82, 11.38, 24.29], [-0.75, 7.41, 24.15], [1.65, 8.5, 24.99], [-1.72, 4.81, 24.96], [-0.36, 11.56, 26.02], [0.05, 7.7, 26.07], [0.53, 13.63, 26.03], [-1.33, 2.29, 25.78], [-1.53, 6.6, 26.9], [1.52, 11.41, 27.02], [-0.83, 9.57, 48.31], [3.17, 7.15, 48.49], [1.24, 3.78, 48.56], [1.27, 10.74, 47.04], [0.41, 9.47, 46.61], [2.73, 10.41, 47.11], [1.29, 3.04, 47.16], [0.34, 1.88, 47.11], [-2.29, 10.28, 47.03], [3.39, 7.91, 46.0], [0.94, 3.96, 45.99], [-1.11, 9.64, 45.1], [-1.07, 2.11, 45.44], [0.96, 7.77, 44.66], [-1.52, 3.99, 44.73], [1.27, 8.6, 43.43], [2.62, 9.33, 43.54], [0.12, 9.65, 43.36], [-3.87, 8.59, 43.44], [-2.49, 9.31, 43.49], [0.07, 1.96, 43.44], [1.23, 7.85, 42.12], [-1.31, 4.01, 42.12], [-1.34, 9.67, 41.66], [3.74, 9.67, 41.66], [3.72, 7.65, 41.21], [1.18, 3.81, 41.21], [1.2, 10.73, 39.9], [-0.03, 9.79, 39.89], [2.49, 9.88, 39.9], [1.2, 3.06, 39.9], [-0.03, 2.12, 39.89], [-2.59, 9.88, 39.9], [3.72, 7.65, 38.59], [1.18, 3.81, 38.59], [-1.35, 9.67, 38.13], [3.74, 9.67, 38.13], [1.23, 7.85, 37.67], [-1.31, 4.01, 37.67], [1.2, 8.6, 36.36], [2.42, 9.56, 36.36], [-0.1, 9.45, 36.36], [-3.88, 8.6, 36.36], [-2.66, 9.56, 36.36], [-0.1, 1.78, 36.36], [1.23, 7.85, 35.05], [-1.31, 4.01, 35.05], [-1.34, 9.67, 34.59], [3.74, 9.67, 34.59], [3.72, 7.65, 34.14], [1.18, 3.81, 34.14], [1.11, 10.7, 32.85], [-0.27, 10.03, 32.75], [2.23, 9.62, 32.94], [1.12, 3.06, 32.83], [-0.25, 2.35, 32.76], [-2.84, 9.65, 32.89], [3.78, 7.65, 31.54], [1.42, 3.83, 31.57], [-1.87, 9.68, 30.9], [3.29, 9.59, 31.06], [1.24, 7.88, 30.45], [-0.98, 3.69, 30.46], [0.79, 8.72, 29.28], [1.81, 9.94, 29.41], [-0.66, 9.08, 29.25], [-4.23, 8.63, 29.21], [-3.38, 9.86, 29.37], [-0.66, 1.3, 29.17], [1.17, 8.25, 27.82], [-1.11, 3.9, 27.9], [2.94, 9.58, 27.68], [1.71, 5.73, 48.31], [0.63, 10.98, 48.49], [-1.3, 7.62, 48.56], [3.81, 6.9, 47.04], [2.95, 5.63, 46.61], [0.18, 14.25, 47.11], [-1.26, 6.88, 47.16], [-2.2, 5.72, 47.11], [0.25, 6.44, 47.03], [0.85, 11.75, 46.0], [-1.6, 7.8, 45.99], [1.43, 5.81, 45.1], [-3.61, 5.95, 45.44], [-1.58, 11.61, 44.66], [-4.06, 7.83, 44.73], [-1.27, 12.43, 43.43], [0.07, 13.17, 43.54], [2.66, 5.81, 43.36], [-1.33, 4.75, 43.44], [0.05, 5.47, 43.49], [-2.47, 5.8, 43.44], [-1.31, 11.68, 42.12], [-3.85, 7.85, 42.12], [1.2, 5.83, 41.66], [1.2, 13.5, 41.66], [1.18, 11.48, 41.21], [-1.37, 7.65, 41.21], [3.74, 6.9, 39.9], [2.51, 5.95, 39.89], [-0.05, 13.71, 39.9], [-1.34, 6.9, 39.9], [-2.57, 5.95, 39.89], [-0.05, 6.04, 39.9], [1.18, 11.48, 38.59], [-1.36, 7.65, 38.59], [1.2, 5.83, 38.13], [1.2, 13.5, 38.13], [-1.31, 11.68, 37.67], [-3.85, 7.85, 37.67], [-1.34, 12.44, 36.36], [-0.12, 13.39, 36.36], [2.44, 5.61, 36.36], [-1.34, 4.77, 36.36], [-0.12, 5.72, 36.36], [-2.64, 5.61, 36.36], [-1.31, 11.68, 35.05], [-3.85, 7.85, 35.05], [1.2, 5.83, 34.59], [1.2, 13.5, 34.59], [1.18, 11.48, 34.14], [-1.37, 7.65, 34.14], [3.76, 6.89, 32.84], [2.51, 5.98, 32.83], [-0.06, 13.66, 32.82], [-1.32, 6.93, 32.8], [-2.57, 5.99, 32.82], [-0.03, 6.07, 32.76], [1.43, 11.44, 31.56], [-1.38, 7.73, 31.52], [1.42, 5.84, 30.94], [1.25, 13.44, 31.06], [-1.14, 11.54, 30.36], [-3.89, 7.72, 30.39], [-1.19, 12.47, 29.16], [0.25, 13.12, 29.15], [2.87, 5.88, 29.42], [-0.98, 4.63, 29.3], [0.22, 5.53, 29.24], [-2.27, 5.5, 29.45], [-1.37, 11.83, 27.78], [-3.94, 7.87, 27.85], [-3.32, 5.85, 27.72]], "relaxed_positions_A": [[1.12, 3.41, 7.44], [3.95, 7.29, 7.48], [-0.06, 6.64, 8.96], [0.07, 2.79, 8.95], [-4.26, 8.53, 9.07], [-0.81, 12.37, 9.05], [-1.64, 9.76, 9.86], [1.65, 5.92, 9.86], [4.16, 6.97, 10.81], [0.93, 3.14, 10.8], [-2.52, 10.0, 11.77], [2.51, 6.17, 11.77], [-1.75, 11.93, 11.79], [-3.33, 8.1, 11.79], [0.84, 5.42, 12.71], [-0.84, 9.26, 12.71], [1.67, 2.64, 13.63], [3.41, 6.48, 13.63], [0.0, 5.71, 14.59], [0.0, 1.87, 14.59], [0.81, 7.63, 14.59], [-0.81, 11.46, 14.59], [-1.67, 8.78, 15.56], [1.67, 4.94, 15.56], [-0.87, 13.68, 16.46], [0.87, 2.17, 16.46], [-2.54, 9.08, 17.43], [2.54, 5.24, 17.43], [-1.74, 10.99, 17.43], [1.74, 7.16, 17.43], [0.87, 4.47, 18.4], [-0.87, 8.31, 18.4], [-3.41, 9.38, 19.3], [3.41, 5.54, 19.3], [0.0, 4.77, 20.26], [0.0, 0.94, 20.26], [0.81, 6.69, 20.26], [-0.81, 10.53, 20.26], [-1.67, 7.84, 21.23], [1.67, 4.0, 21.23], [-0.89, 12.7, 22.13], [-4.12, 8.89, 22.11], [-2.43, 8.11, 23.09], [2.47, 4.32, 23.08], [-1.8, 10.09, 23.2], [1.78, 6.29, 23.07], [0.75, 3.73, 24.1], [4.34, 7.74, 24.12], [-3.09, 8.18, 25.02], [-1.83, 12.44, 24.92], [-0.07, 4.11, 26.01], [0.19, 0.58, 25.93], [0.95, 5.86, 26.03], [-0.83, 9.59, 25.94], [3.56, 7.72, 26.87], [1.07, 2.48, 26.47], [1.12, 11.08, 7.44], [-1.13, 7.29, 7.48], [-0.06, 14.31, 8.96], [0.07, 10.46, 8.95], [0.83, 8.53, 9.07], [-0.81, 4.7, 9.05], [3.44, 9.76, 9.86], [-3.43, 5.92, 9.86], [-0.92, 6.97, 10.81], [0.93, 10.81, 10.8], [2.57, 10.0, 11.77], [-2.57, 6.17, 11.77], [-1.75, 4.26, 11.79], [1.75, 8.1, 11.79], [0.84, 13.09, 12.71], [-0.84, 1.59, 12.71], [1.67, 10.31, 13.63], [-1.67, 6.48, 13.63], [0.0, 13.38, 14.59], [0.0, 9.54, 14.59], [-4.28, 7.63, 14.59], [-0.81, 3.79, 14.59], [3.41, 8.78, 15.56], [1.67, 12.61, 15.56], [-0.87, 6.01, 16.46], [0.87, 9.84, 16.46], [2.54, 9.08, 17.43], [-2.54, 5.24, 17.43], [-1.74, 3.32, 17.43], [-3.35, 7.16, 17.43], [0.87, 12.14, 18.4], [4.21, 8.31, 18.4], [1.67, 9.38, 19.3], [-1.67, 5.54, 19.3], [0.0, 12.44, 20.26], [0.0, 8.61, 20.26], [-4.28, 6.69, 20.26], [-0.81, 2.85, 20.26], [3.41, 7.84, 21.23], [1.67, 11.68, 21.23], [-0.93, 5.06, 22.1], [0.87, 8.91, 22.13], [2.56, 8.19, 23.12], [-2.63, 4.34, 23.13], [3.27, 10.13, 23.06], [-3.36, 6.26, 23.04], [0.8, 11.4, 24.27], [-0.74, 7.42, 24.13], [1.64, 8.52, 24.97], [-1.71, 4.81, 24.94], [-0.35, 11.58, 26.03], [0.03, 7.73, 26.07], [0.55, 13.64, 26.02], [-1.31, 2.3, 25.77], [-1.54, 6.59, 26.85], [1.54, 11.4, 26.99], [-0.85, 9.57, 48.3], [3.16, 7.15, 48.48], [1.23, 3.78, 48.54], [1.26, 10.74, 47.03], [0.4, 9.47, 46.6], [2.71, 10.41, 47.09], [1.27, 3.04, 47.14], [0.33, 1.88, 47.09], [-2.3, 10.28, 47.01], [3.38, 7.92, 45.99], [0.93, 3.96, 45.97], [-1.12, 9.64, 45.09], [-1.08, 2.11, 45.42], [0.95, 7.77, 44.64], [-1.53, 3.99, 44.72], [1.26, 8.6, 43.41], [2.6, 9.33, 43.53], [0.11, 9.65, 43.34], [-3.88, 8.59, 43.42], [-2.5, 9.31, 43.47], [0.06, 1.96, 43.42], [1.22, 7.85, 42.1], [-1.32, 4.01, 42.1], [-1.36, 9.67, 41.65], [3.73, 9.67, 41.65], [3.71, 7.65, 41.19], [1.16, 3.81, 41.19], [1.19, 10.73, 39.88], [-0.04, 9.79, 39.88], [2.48, 9.88, 39.88], [1.19, 3.06, 39.88], [-0.04, 2.12, 39.88], [-2.61, 9.88, 39.88], [3.71, 7.65, 38.57], [1.17, 3.81, 38.57], [-1.36, 9.67, 38.11], [3.73, 9.67, 38.11], [1.22, 7.85, 37.65], [-1.32, 4.01, 37.65], [1.19, 8.6, 36.34], [2.41, 9.56, 36.35], [-0.11, 9.45, 36.35], [-3.89, 8.6, 36.34], [-2.67, 9.56, 36.35], [-0.11, 1.78, 36.35], [1.22, 7.85, 35.03], [-1.32, 4.01, 35.03], [-1.36, 9.67, 34.58], [3.73, 9.67, 34.58], [3.71, 7.65, 34.12], [1.16, 3.81, 34.12], [1.09, 10.7, 32.84], [-0.3, 10.04, 32.72], [2.19, 9.6, 32.93], [1.11, 3.05, 32.82], [-0.28, 2.36, 32.73], [-2.87, 9.63, 32.88], [3.75, 7.66, 31.52], [1.42, 3.82, 31.55], [-1.89, 9.69, 30.91], [3.26, 9.61, 31.07], [1.22, 7.86, 30.43], [-0.98, 3.69, 30.44], [0.76, 8.72, 29.27], [1.78, 9.94, 29.4], [-0.69, 9.06, 29.23], [-4.25, 8.63, 29.2], [-3.39, 9.86, 29.35], [-0.68, 1.3, 29.15], [1.15, 8.27, 27.79], [-1.12, 3.9, 27.88], [2.93, 9.59, 27.68], [1.7, 5.73, 48.3], [0.62, 10.98, 48.48], [-1.32, 7.62, 48.54], [3.8, 6.9, 47.03], [2.94, 5.63, 46.6], [0.17, 14.25, 47.09], [-1.27, 6.88, 47.14], [-2.21, 5.72, 47.09], [0.24, 6.44, 47.01], [0.84, 11.75, 45.99], [-1.62, 7.8, 45.97], [1.42, 5.81, 45.09], [-3.62, 5.95, 45.42], [-1.59, 11.61, 44.64], [-4.08, 7.83, 44.72], [-1.28, 12.43, 43.41], [0.06, 13.17, 43.53], [2.65, 5.81, 43.34], [-1.34, 4.75, 43.42], [0.04, 5.47, 43.47], [-2.48, 5.8, 43.42], [-1.32, 11.68, 42.1], [-3.86, 7.85, 42.1], [1.19, 5.83, 41.65], [1.19, 13.5, 41.65], [1.16, 11.48, 41.19], [-1.38, 7.65, 41.19], [3.73, 6.9, 39.88], [2.5, 5.95, 39.88], [-0.06, 13.71, 39.88], [-1.35, 6.9, 39.88], [-2.59, 5.95, 39.88], [-0.06, 6.04, 39.88], [1.17, 11.48, 38.57], [-1.38, 7.65, 38.57], [1.18, 5.83, 38.11], [1.18, 13.5, 38.11], [-1.32, 11.68, 37.65], [-3.87, 7.85, 37.65], [-1.35, 12.44, 36.34], [-0.13, 13.4, 36.35], [2.43, 5.62, 36.35], [-1.35, 4.77, 36.34], [-0.13, 5.72, 36.35], [-2.65, 5.62, 36.35], [-1.32, 11.68, 35.03], [-3.86, 7.85, 35.03], [1.19, 5.83, 34.58], [1.19, 13.5, 34.58], [1.16, 11.48, 34.12], [-1.38, 7.65, 34.12], [3.76, 6.89, 32.82], [2.54, 5.95, 32.82], [-0.04, 13.69, 32.79], [-1.32, 6.93, 32.78], [-2.54, 5.96, 32.81], [-0.01, 6.09, 32.73], [1.45, 11.43, 31.55], [-1.41, 7.72, 31.5], [1.44, 5.84, 30.95], [1.28, 13.44, 31.07], [-1.12, 11.52, 30.35], [-3.92, 7.72, 30.37], [-1.17, 12.46, 29.16], [0.28, 13.09, 29.14], [2.91, 5.88, 29.43], [-0.96, 4.64, 29.29], [0.26, 5.5, 29.21], [-2.23, 5.54, 29.44], [-1.36, 11.83, 27.78], [-3.95, 7.87, 27.84], [-3.31, 5.86, 27.73]], "largest_force_eV_per_A": 0.062}, "notes_on_the_results": {"warnings": ["InPO₄'s bare levels, and so the dipole, are those of its partly filled plane, and may be far from a real surface's. So may the line-up, where the crystals hardly bond.", "Alone, the slab of InF₃ has rearranged, moving an atom of F by 1.5 Å. Its bare levels are that slab's, and the work is measured against it.", "The calculated cell of InF₃ differs in shape from its measured one by over 5%, so the fit and the strains may not be the real crystal's."]}, "run_times": ["structure search with the learned potential PET-MAD and D3 (256 atoms): 1,157 s on 16 vCPUs (AMD EPYC).", "r²SCAN+rVV10 potentials and edges of a bulk crystal in our DFT code, 2 runs (8 to 12 atoms): 8 to 10 s each on 16 vCPUs (AMD EPYC).", "HSE06 band edges of a bulk crystal in our DFT code, 2 runs (8 to 12 atoms): 8 to 18 s each on 16 vCPUs (AMD EPYC, Intel Xeon).", "r²SCAN+rVV10 relaxation of a slab in our DFT code, 3 runs (112 to 256 atoms): 75 to 949 s each on 16 vCPUs (Intel Xeon).", "r²SCAN+rVV10 single point of a slab in our DFT code (256 atoms): 283 s on 60 vCPUs (Intel Xeon).", "r²SCAN+rVV10 single point of a slab in our DFT code, 2 runs (112 to 144 atoms): 190 to 264 s each on 16 vCPUs (Intel Xeon)."]}